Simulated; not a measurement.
{"material": "amorphous SiO₂/largely crystalline HfO₂ with an oxide layer of 50% Dy and 50% Gd, at 3.6×10¹⁴ cations/cm²", "family": "thinner and thicker dipole layers between amorphous silica and largely crystalline hafnia", "design": {"dopant": "Dy", "codopant": "Gd", "share": 50, "cations": 4}, "added_cations_1e14_per_cm2": {"Dy": 1.81, "Gd": 1.81}, "method": "Learned potentials made this structure. NEP89 quenched the two films, and PET-MAD relaxed them, and then, with every mass set to 25 u, melted the middle of the stack at 5000 K, held it at 3200 K for 4.5 ps, cooled it to 1400 K in 9 ps and then to 100 K, and relaxed it. r²SCAN in VASP at 420 eV (PAW, Γ point, dipole correction) then relaxed it for up to 12 steps, towards 0.12 eV/Å. Atoms tagged 0 stayed where the potentials put them, and those tagged 2 moved as one body. A threshold shift is the vacuum step of a blank, which is the same stack with a layer of HfO₂, less this stack's. The learned potential is poor for open 4f shells, so it melted Y in place of Dy, and only the DFT relaxation tells the two apart. There Dy is trivalent, with its 4f electrons held in the core, so their levels are left out of the gap. The learned potential is poor for open 4f shells, so it melted Y in place of Gd, and only the DFT relaxation tells the two apart. There Gd is trivalent, with its 4f electrons held in the core, so their levels are left out of the gap. Our DFT code has no PAW file of Eu, Gd or Yb with 4f in the core, so VASP calculated these cells. The undoped ones are our DFT code's. The blank's layer has as many cations as this one. What HSE06 adds to the blank is taken from a blank with eight. No cell was tested for whether bonds still join the silica to the hafnia.", "check_against_measurements": "At this dose the method failed its check. With La, Al and Y, mean shifts from the blank were 0.165 V off, where predicting no shift gives 0.166, though the three came out in the measured order. From the stack with no layer, which wasn't the check's zero, they were 0.05 V off. The measured values were interpolated or scaled from other doses, and the other elements and quantities are unchecked at this one. Measured with Dy alone, in other stacks: about −0.25 V from a 1 nm cap, of which an unknown share reached the interface (Van Elshocht et al., Journal of Vacuum Science and Technology B 27, 209, 2009). Measured with Gd alone, in other stacks: about −0.35 V from a cap of unknown dose, though +0.11 V without the gate's silicon overlayer (Caraveo-Frescas et al., Applied Physics Letters, 2012).", "limits": "There is no silicon channel, gate metal or fixed charge, and the layer was put at the interface by hand. The potentials have no explicit long-range electrostatics. PET-MAD's energies favour large dipoles more than r²SCAN's do, so it probably exaggerates differences between layers. The slab's free faces can set its gap. The melt's height is fixed by an assumed volume for each oxide, which the added thickness mostly repeats.", "note": "This is one small glass. Its step scatters from glass to glass by 0.6 to 1.2 V, depending on the layer, so only the mean of many is a prediction. A state's shares are of its weight inside VASP's PAW spheres, and another division would give other shares.", "caution": "Some of these results are doubtful; see the notes after them.", "zero_of_the_shifts": "The blank only adds HfO₂ to HfO₂, which should shift nothing, yet its vacuum step lies 0.21 ± 0.05 V from that of the stack with no layer, for an unknown cause. So the zero of these shifts is unsure by about that much, and those from the blank were mostly more negative than the measured ones.", "threshold_shift_of_all_cells_V": {"mean": -0.305, "standard_error": 0.072, "cells": 127, "mean_from_the_stack_with_no_layer": -0.09}, "r2SCAN": {"vacuum_step_hafnia_less_silica_eV": -2.25, "slab_gap_eV": 3.689, "highest_filled_state_shares": {"Si": 0.0, "O": 0.94, "Hf": 0.03, "Dy": 0.02, "Gd": 0.0}, "lowest_empty_state_shares": {"Si": 0.0, "O": 0.15, "Hf": 0.85, "Dy": 0.0, "Gd": 0.0}, "threshold_shift_V": 0.086, "largest_force_left_eV_per_angstrom": 0.208, "dopants": {"Dy": {"effective_coordination_number": 4.51, "oxygen_bond_angstrom": 2.192, "share_of_its_oxygens_on_Si": 0.5, "share_of_its_oxygens_on_Hf": 0.6}, "Gd": {"effective_coordination_number": 3.97, "oxygen_bond_angstrom": 2.213, "share_of_its_oxygens_on_Si": 0.75, "share_of_its_oxygens_on_Hf": 0.5}}, "Si_O_Si_bridges": 43, "oxygens_on_one_Si": 10, "O_O_bonds": 0}, "structure_from_the_learned_potentials": {"cell_angstrom": [10.5, 10.5, 28.0], "elements": "Si Si O O Si O Si O O O O O Si O O O Si O O O O Si O O Si O O O O O Si O O O O O O Si O O Si O O O Si O O O O O O Si O Si O O O Si O Si Si O Si Si Si Si Si O Si O Si O O O O Hf O Hf O O Hf O O Hf Hf Hf O Hf Hf O Hf O O O O O O O O Hf Hf O O O Hf Hf O Hf O O O O O Hf O O Hf Hf O O O Hf O O O O O Hf O O O Hf Hf O O O O Hf Hf Hf O O O O O O Dy O O O Dy Gd Gd O", "tags": "1110110010101001010011110011100110001110111001110010000001111010000001102221222211111211211112222121222122122211211222111121112111222122112121211111111111", "positions_angstrom": [[2.648, 7.589, 11.777], [1.231, 4.862, 11.272], [9.307, 7.666, 10.279], [8.092, 8.083, 7.953], [0.253, 3.026, 9.237], [8.491, 7.707, 12.933], [3.524, 4.917, 7.978], [3.116, 3.634, 7.034], [2.198, 0.732, 10.773], [4.098, 6.416, 5.487], [4.575, 2.807, 11.595], [0.769, 2.7, 6.057], [9.713, 1.532, 13.612], [2.774, 8.664, 6.457], [2.64, 6.227, 7.62], [7.559, 1.44, 9.995], [5.498, 5.743, 6.119], [0.502, 4.523, 9.826], [1.29, 6.825, 5.531], [4.812, 10.078, 6.051], [4.649, 0.144, 10.87], [4.79, 3.507, 10.149], [2.063, 6.235, 11.053], [1.949, 3.377, 11.609], [6.309, 0.128, 6.245], [5.06, 5.32, 7.625], [6.106, 7.504, 15.083], [1.621, 8.352, 12.872], [3.544, 4.359, 9.508], [6.863, 2.955, 7.688], [2.055, 2.389, 7.014], [5.115, 2.217, 9.214], [9.542, 0.417, 14.84], [10.346, 6.828, 7.872], [1.585, 2.335, 8.572], [8.13, 5.674, 8.966], [0.848, 1.478, 13.056], [7.656, 0.616, 11.409], [4.011, 0.936, 13.35], [6.619, 6.899, 6.063], [1.295, 1.88, 11.48], [10.474, 2.074, 10.528], [6.911, 6.942, 10.927], [3.594, 10.123, 8.486], [2.75, 7.057, 6.226], [8.169, 4.727, 11.543], [6.009, 4.539, 10.162], [7.62, 9.519, 11.161], [6.418, 1.572, 5.486], [9.166, 7.465, 5.631], [8.949, 0.881, 12.339], [3.431, 10.082, 6.879], [10.021, 4.987, 6.12], [7.791, 7.989, 6.346], [2.642, 0.963, 6.516], [6.151, 4.342, 5.512], [6.517, 0.387, 7.83], [1.498, 8.371, 14.5], [2.857, 8.68, 10.572], [3.295, 10.165, 10.12], [4.874, 1.254, 12.051], [9.66, 3.036, 8.041], [7.313, 5.433, 10.392], [9.029, 7.041, 8.792], [10.364, 6.546, 6.261], [6.956, 3.012, 6.055], [6.589, 1.735, 8.715], [8.534, 3.008, 5.658], [9.867, 3.431, 6.466], [0.341, 5.169, 12.562], [8.092, 7.979, 11.368], [7.341, 9.453, 5.792], [5.993, 7.4, 22.508], [8.385, 9.149, 20.501], [3.185, 0.4, 22.456], [5.508, 3.999, 16.837], [5.664, 2.15, 20.697], [9.802, 0.396, 20.986], [5.992, 0.4, 22.509], [3.136, 9.151, 20.499], [0.206, 7.136, 16.992], [9.41, 2.205, 16.968], [1.536, 9.897, 15.248], [2.839, 2.061, 18.265], [0.235, 3.836, 17.26], [7.136, 9.149, 22.086], [10.499, 7.732, 14.983], [8.002, 2.214, 18.431], [4.551, 7.4, 20.982], [1.373, 2.21, 16.495], [3.042, 9.12, 18.424], [4.184, 3.84, 18.51], [9.624, 9.088, 16.867], [5.664, 5.649, 20.696], [3.135, 2.151, 20.499], [0.743, 0.397, 22.512], [3.135, 5.653, 20.5], [1.694, 3.732, 18.632], [8.433, 3.901, 22.46], [8.078, 5.617, 18.386], [1.888, 5.647, 22.087], [5.992, 3.901, 22.51], [0.413, 9.148, 20.699], [4.404, 9.204, 16.953], [7.138, 5.649, 22.087], [1.888, 2.148, 22.086], [9.576, 7.327, 18.769], [7.137, 2.149, 22.087], [0.743, 3.898, 22.514], [3.183, 3.9, 22.455], [7.017, 9.452, 16.661], [4.25, 7.397, 18.889], [8.385, 2.151, 20.502], [5.68, 7.48, 17.011], [9.35, 3.022, 14.031], [3.185, 7.4, 22.458], [9.8, 7.398, 20.987], [4.552, 3.901, 20.982], [4.25, 0.464, 18.878], [9.512, 3.94, 18.872], [6.567, 2.163, 16.865], [2.926, 5.662, 18.306], [0.413, 5.648, 20.7], [3.986, 1.673, 16.617], [3.962, 7.12, 12.541], [7.066, 7.499, 18.503], [0.412, 2.148, 20.702], [5.593, 0.415, 17.263], [1.771, 7.582, 18.202], [1.741, 0.212, 18.074], [0.744, 7.398, 22.511], [1.889, 9.146, 22.086], [9.8, 3.897, 20.988], [6.745, 5.598, 16.848], [8.434, 7.4, 22.461], [8.434, 0.398, 22.459], [6.983, 3.916, 18.68], [8.23, 9.206, 18.404], [4.552, 0.401, 20.984], [0.036, 0.492, 16.844], [5.663, 9.151, 20.696], [9.564, 0.377, 18.75], [8.385, 5.652, 20.502], [6.978, 0.403, 18.75], [1.442, 5.47, 16.863], [9.434, 5.519, 16.781], [4.345, 6.279, 14.424], [6.453, 1.089, 12.384], [4.917, 4.186, 15.016], [2.601, 7.438, 15.175], [2.636, 1.262, 14.809], [9.001, 5.094, 13.369], [8.396, 8.869, 14.812], [4.242, 5.945, 16.842]]}, "structure_after_r2SCAN": {"cell_angstrom": [10.5, 10.5, 28.0], "elements": "Si Si O O Si O Si O O O O O Si O O O Si O O O O Si O O Si O O O O O Si O O O O O O Si O O Si O O O Si O O O O O O Si O Si O O O Si O Si Si O Si Si Si Si Si O Si O Si O O O O Hf O Hf O O Hf O O Hf Hf Hf O Hf Hf O Hf O O O O O O O O Hf Hf O O O Hf Hf O Hf O O O O O Hf O O Hf Hf O O O Hf O O O O O Hf O O O Hf Hf O O O O Hf Hf Hf O O O O O O Dy O O O Dy Gd Gd O", "tags": "1110110010101001010011110011100110001110111001110010000001111010000001102221222211111211211112222121222122122211211222111121112111222122112121211111111111", "positions_angstrom": [[2.64, 7.491, 11.602], [1.217, 4.858, 11.203], [9.305, 7.695, 10.26], [8.092, 8.083, 7.953], [0.237, 2.99, 9.224], [8.431, 7.572, 12.826], [3.524, 4.917, 7.978], [3.116, 3.634, 7.034], [2.312, 0.717, 10.759], [4.098, 6.416, 5.487], [4.548, 2.751, 11.58], [0.769, 2.7, 6.057], [9.854, 1.576, 13.564], [2.774, 8.664, 6.457], [2.64, 6.227, 7.62], [7.601, 1.446, 9.966], [5.498, 5.743, 6.119], [0.396, 4.481, 9.835], [1.29, 6.825, 5.531], [4.812, 10.078, 6.051], [4.773, 0.112, 10.797], [4.791, 3.497, 10.15], [1.925, 6.26, 10.81], [1.974, 3.384, 11.518], [6.309, 0.128, 6.245], [5.06, 5.32, 7.625], [5.701, 7.023, 14.77], [1.632, 8.276, 12.695], [3.56, 4.365, 9.514], [6.863, 2.955, 7.688], [2.055, 2.389, 7.014], [5.118, 2.211, 9.214], [9.716, 0.348, 14.667], [10.346, 6.828, 7.872], [1.585, 2.335, 8.572], [8.13, 5.674, 8.966], [0.953, 1.448, 12.964], [7.717, 0.67, 11.394], [4.115, 0.719, 13.26], [6.619, 6.899, 6.063], [1.378, 1.868, 11.391], [10.519, 1.993, 10.494], [6.85, 6.994, 10.791], [3.594, 10.123, 8.486], [2.75, 7.057, 6.226], [8.206, 4.857, 11.586], [6.039, 4.493, 10.218], [7.69, 9.555, 11.258], [6.418, 1.572, 5.486], [9.166, 7.465, 5.631], [8.993, 1.011, 12.321], [3.431, 10.082, 6.879], [10.021, 4.987, 6.12], [7.791, 7.989, 6.346], [2.642, 0.963, 6.516], [6.151, 4.342, 5.512], [6.517, 0.387, 7.83], [1.423, 8.137, 14.285], [2.971, 8.652, 10.521], [3.389, 10.142, 10.095], [4.942, 1.212, 12.0], [9.66, 3.036, 8.041], [7.311, 5.45, 10.392], [9.029, 7.041, 8.792], [10.364, 6.546, 6.261], [6.956, 3.012, 6.055], [6.589, 1.735, 8.715], [8.534, 3.008, 5.658], [9.867, 3.431, 6.466], [0.471, 5.16, 12.586], [8.05, 7.968, 11.295], [7.341, 9.453, 5.792], [6.027, 7.072, 22.134], [8.42, 8.82, 20.127], [3.22, 0.071, 22.081], [5.508, 3.664, 16.535], [5.698, 1.821, 20.323], [9.836, 0.067, 20.612], [6.027, 0.072, 22.134], [3.17, 8.822, 20.124], [0.288, 6.827, 16.611], [9.441, 1.867, 16.751], [1.535, 9.607, 15.08], [2.867, 1.77, 17.98], [0.221, 3.524, 16.871], [7.171, 8.82, 21.711], [10.396, 7.502, 14.643], [7.981, 1.898, 18.101], [4.585, 7.071, 20.607], [1.401, 1.899, 16.269], [3.072, 8.786, 18.083], [4.218, 3.488, 18.244], [9.671, 8.839, 16.557], [5.698, 5.32, 20.322], [3.169, 1.822, 20.125], [0.778, 0.068, 22.137], [3.169, 5.324, 20.125], [1.708, 3.444, 18.281], [8.468, 3.572, 22.086], [8.119, 5.321, 17.996], [1.923, 5.318, 21.712], [6.027, 3.572, 22.136], [0.448, 8.82, 20.324], [4.41, 8.885, 16.61], [7.172, 5.32, 21.712], [1.923, 1.819, 21.712], [9.623, 6.998, 18.387], [7.172, 1.82, 21.712], [0.777, 3.569, 22.14], [3.218, 3.571, 22.08], [7.028, 9.105, 16.266], [4.285, 7.086, 18.533], [8.419, 1.822, 20.128], [5.62, 7.1, 16.664], [9.624, 3.043, 14.165], [3.219, 7.071, 22.083], [9.835, 7.069, 20.612], [4.586, 3.572, 20.608], [4.31, 0.114, 18.541], [9.547, 3.689, 18.499], [6.571, 1.83, 16.555], [2.884, 5.311, 18.005], [0.447, 5.319, 20.325], [4.005, 1.348, 16.355], [3.848, 6.85, 12.397], [7.109, 7.172, 18.115], [0.447, 1.819, 20.327], [5.603, 0.075, 16.919], [1.803, 7.239, 17.9], [1.799, -0.098, 17.84], [0.779, 7.069, 22.137], [1.924, 8.818, 21.711], [9.835, 3.568, 20.613], [6.764, 5.263, 16.481], [8.468, 7.071, 22.087], [8.468, 0.07, 22.085], [7.019, 3.621, 18.329], [8.245, 8.864, 18.043], [4.587, 0.072, 20.609], [0.119, 0.195, 16.666], [5.698, 8.822, 20.321], [9.595, 0.023, 18.475], [8.419, 5.323, 20.127], [7.017, 0.046, 18.373], [1.44, 5.136, 16.549], [9.457, 5.256, 16.358], [4.061, 5.799, 14.21], [6.518, 1.156, 12.359], [4.81, 3.755, 14.774], [2.339, 7.078, 15.059], [2.651, 0.976, 14.615], [9.099, 5.204, 13.443], [8.51, 8.935, 14.511], [4.216, 5.536, 16.579]]}, "notes_on_the_results": {"known_limit": "Where our DFT code holds a lanthanide's 4f shell in the core, it uses pslibrary's PAW files with an added f projector. That projector was set by agreement with VASP, so a repeat in VASP isn't wholly independent. "}, "run_times": ["melt and quench of 2 cells with the learned potential PET-MAD, 64 runs (154 atoms): 1,922 to 4,210 s each on 4 vCPUs (AMD EPYC, Intel Xeon).", "r²SCAN relaxation in VASP, 128 runs (154 atoms): 624 to 10,352 s each on 16 vCPUs (AMD EPYC, Intel Xeon).", "HSE06 single point in VASP, 4 runs (154 atoms): 999 to 1,909 s each on 16 vCPUs (AMD EPYC, Intel Xeon)."]}